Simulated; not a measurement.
{"formula": "NbV5W6", "space_group": "Immm", "property": "optical response and colour of a metal", "method": {"name": "r²SCAN", "program": "dft", "known_error": "In our tests on 21 metals, its reflectance near 633 nm missed the measured one by 4 percentage points in the median, but by 19 to 28 in copper, TiN and AuAl₂, and in an earlier test by 38 in VN."}, "notes": ["The spectrum is that of independent particles, without local fields or spin–orbit coupling. The free electrons' damping isn't calculated, but taken as 0.1 eV. The transitions between bands are smeared by 0.1 eV, and their lifetimes, which would smooth peaks and dips, are left out.", "A reflectance is a flat surface's at normal incidence, and the colour is that of its mirror reflection in daylight. They and ε are means over polarisations. The film is free-standing and has that mean ε, and the sunlight is AM1.5G. The sphere is far smaller than the wavelength, and a value for a range is a mean over photon energy.", "The lowest plasmon is taken as the first energy at which ε₁ rises through zero with an ε₂ under 2, or under 5 if that zero is sharp. The strongest peak of energy loss can lie far higher. Over 8 eV ε₁ often grazes zero, so the plasmon can be many eV wide, and another zero could have counted. Its energy hasn't been tested against measurement."], "structure": {"cell": {"a": 4.381, "b": 6.196, "c": 13.108}, "sites": [["Nb", "2a", 0, 0, 0], ["V", "2d", 0.5, 0, 0.5], ["V", "4i", 0, 0, 0.333], ["V", "4j", 0.5, 0, 0.1685], ["W", "4h", 0, 0.2437, 0.5], ["W", "8l", 0, 0.2532, 0.1692]], "relaxed_in": "r²SCAN", "starting_structure": "a calculated one from the Alexandria database"}, "values": {"unscreened_plasma_energy_of_free_electrons_eV": 6.99, "least_unscreened_plasma_energy_over_polarisations_eV": 6.64, "polarisation_of_plasmon_and_onset": "along b", "lowest_plasmon_eV": 23.98, "interband_onset_eV": null, "reflectance_percent": {"450 nm": 56, "550 nm": 56, "633 nm": 57, "650 nm": 57}, "permittivity_at_633_nm": {"ε1": -0.17, "ε2": 25}, "interband_ε2": {"0.5 eV": 53, "0.75 eV": 31, "1 eV": 27, "1.25 eV": 25, "1.5 eV": 25, "2 eV": 24, "3 eV": 20, "5 eV": 23}, "plasmonic_quality_−ε1/ε2_at_633_nm": 0.01, "colour_CIELAB": {"L*": 80, "a*": 0, "b*": 1, "C*": 1}, "sunlight_absorbed_by_an_opaque_piece_percent": 35, "daylight_through_a_10_nm_film_percent": 18, "width_of_hyperbolic_range_eV": 0.0, "absorption_of_a_small_sphere_in_water_um2_per_um3": {"400 to 700 nm": 11, "700 to 1350 nm": 4.6}, "mean_interband_ε2_from_800_to_2500_nm": 29}, "ground_state": {"method": "r²SCAN", "program": "dft", "energy_above_hull_meV_per_atom": 43, "magnetic_order": "none"}, "notes_on_the_results": {"notes": ["The free electrons' plasma energy is 6.99 eV (6.6 along a, 7.6 along b and 6.7 along c). The plasmon is given for light polarised along b, where the crystal conducts best. That polarisation's ε₁ first rises through zero at 1.97 eV, but with an ε₂ of 24 that is too damped to count as a plasmon. The lowest zero that is sharp, or has little loss, is the plasmon at 23.98 eV.", "Up to 8 eV, the mean ε₂ of the transitions between bands has a local peak of 24 at 4.9 eV. For light polarised along b, the ε₂ of the transitions between bands is already over 1 at 0.3 eV, the lowest energy that is looked at, so no onset is given. A clear window, in which it stays under 1 just above the plasmon, is looked for only where the plasmon lies under 5 eV.", "The absorption of a small sphere of it in water has no strong, clear peak between 0.5 and 5 eV, but rises to 23 μm² per μm³ by 5 eV. The sphere's plasmon needs ε₁ near −3.5 and a small ε₂.", "From 3.47 eV to 3.66 eV, ε₁ is negative for one polarisation and positive for another, and that is the widest of several such stretches. But to count as hyperbolic it has to be larger in size than ε₂ in both, and no such range is 0.05 eV wide. Within that stretch it comes nearest at 3.57 eV, where ε is −0.22 + 19i along a, −0.30 + 20i along b and 0.23 + 20i along c."]}, "run_times": {"this_property": ["r²SCAN single point with independent-particle optics (12 atoms, 320 k-points, 160-point k-mesh for the optics, 199 bands, k·p interpolation between the k-points): 3.9 min on 4 vCPUs (AMD EPYC)."]}}